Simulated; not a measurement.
{"series": "O on Ge's site in different crystals", "what_changes": "the host, in order of its band gap", "about": "These values are gathered from the members' own records, and the series may have further members that aren't given here. A pair of members is compared in the methods that have both. The methods disagree on it if two put it in opposite orders, each by more than any stated margin, and it's otherwise too close to tell if one is within that margin. Signs are counted likewise. A percentage is null where the mean size is within the margin. Agreement between methods doesn't show that they're right.", "quantities": [{"quantity": "the acceptor level, at which it turns negative, in eV above the valence-band top", "methods_and_checks": ["Each member is one guest atom in a supercell at one k-point, corrected for the cell's size, and usually by a larger cell in r²SCAN, which in narrow gaps has four. With VASP its structures were searched for in PBEsol and relaxed in r²SCAN, with rVV10 where that is named. The hybrids HSE06 and DD-RSH-CAM, in our DFT code, start mainly from those and from each other's, and r²SCAN's levels are set against HSE06's band edges, so the three aren't independent. Spin–orbit coupling is left out. Where an element has several sites, members may be on different ones. A value that isn't settled is left out, and the members' own records have further doubts. On 104 measured levels r²SCAN was 14% of the gap off on average, which passed our mark. It missed on 3d metals on a site and in Ge. On 105 measured levels HSE06 was 13% of the gap off on average, which passed our mark. It missed on 3d metals on a site, on interstitials and in Ge. On 98 measured levels DD-RSH-CAM was 16% of the gap off on average, which passed our mark. It missed on 3d metals on a site, on interstitials, in Ge, on single acceptors, on interstitial hydrogen and on 3d metals. The tests of the method as it's run here weren't blind: the calculation, and our rules for which values count, were refined after results on those cases had been seen, though nothing was fitted to them. In earlier blind tests against measurement, all three passed our mark on hydrogen and missed it on single donors, and r²SCAN passed it on 3d metals and missed it on single acceptors. A level in the gap is never negative, so the tally of signs says nothing here."], "members": [{"member": "Ge (Fd-3m)", "r²SCAN": 0.26, "HSE06": 0.25, "DD-RSH-CAM": 0.18}, {"member": "GeSi3 (P-4m2)", "r²SCAN": 0.81, "HSE06": 0.78, "DD-RSH-CAM": 0.76}, {"member": "GeSi (F-43m)", "r²SCAN": 0.61, "HSE06": 0.57, "DD-RSH-CAM": 0.5}], "agreement": {"margin": 0.05, "all methods": {"on_each_member's_sign": {"agree": 3, "disagree": 0}, "on_each_pair's_order": {"agree": 3, "disagree": 0}}, "HSE06 against r²SCAN": {"on_each_member's_sign": {"agree": 3, "disagree": 0}, "on_each_pair's_order": {"agree": 3, "disagree": 0}, "mean_difference": -0.0267, "mean_absolute_difference_as_percent_of_the_mean_size": 4.8, "mean_absolute_difference_in_changes_between_members_as_percent_of_their_mean_size": 5.5}, "DD-RSH-CAM against r²SCAN": {"on_each_member's_sign": {"agree": 3, "disagree": 0}, "on_each_pair's_order": {"agree": 3, "disagree": 0}, "mean_difference": -0.08, "mean_absolute_difference_as_percent_of_the_mean_size": 14.3, "mean_absolute_difference_in_changes_between_members_as_percent_of_their_mean_size": 10.9}}}, {"quantity": "formation energy from the elements at 0 K, with the Fermi level in mid-gap, in eV", "methods_and_checks": ["The guest comes from its element at 0 K, and any atom that it replaces returns to its own, so no compound limits their chemical potentials. The Fermi level is in the middle of HSE06's gap, and each method has its own lowest charge there. The elements have r²SCAN's structures and magnetic orders in each method, but for weak moments and moves worth under 0.05 eV, and any change that r²SCAN found in a larger supercell is added in each. Unless it's noted otherwise, the r²SCAN and rev-vdW-DF2 values are VASP's, shifted by our DFT code's difference from it on single points in r²SCAN. The HSE06 value comes from the same code and supercells as its levels, with no dispersion forces. The rev-vdW-DF2 value comes from single points in VASP on r²SCAN's structures and spins, at each charge within 0.5 eV of the lowest in r²SCAN. HSE06's and rev-vdW-DF2's formation energies haven't been checked against measurements."], "members": [{"member": "Ge (Fd-3m)", "r²SCAN": 0.28, "HSE06": 0.62, "rev-vdW-DF2": -0.44}, {"member": "GeSi3 (P-4m2)", "r²SCAN": -0.74, "HSE06": -0.45, "rev-vdW-DF2": -1.22}, {"member": "GeSi (F-43m)", "note": "The charge in mid-gap is 0 in r²SCAN, 0 in HSE06, −1 in rev-vdW-DF2.", "r²SCAN": -0.51, "HSE06": -0.16, "rev-vdW-DF2": -1.07}], "agreement": {"margin": 0.1, "all methods": {"on_each_member's_sign": {"agree": 2, "disagree": 1}, "on_each_pair's_order": {"agree": 3, "disagree": 0}}, "HSE06 against r²SCAN": {"on_each_member's_sign": {"agree": 3, "disagree": 0}, "on_each_pair's_order": {"agree": 3, "disagree": 0}, "mean_difference": 0.327, "mean_absolute_difference_as_percent_of_the_mean_size": 64.1, "mean_absolute_difference_in_changes_between_members_as_percent_of_their_mean_size": 5.9}, "rev-vdW-DF2 against r²SCAN": {"on_each_member's_sign": {"agree": 2, "disagree": 1}, "on_each_pair's_order": {"agree": 3, "disagree": 0}, "mean_difference": -0.587, "mean_absolute_difference_as_percent_of_the_mean_size": 115.0, "mean_absolute_difference_in_changes_between_members_as_percent_of_their_mean_size": 23.5}}}]}